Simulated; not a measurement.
{"formula": "FeS2", "space_group": "Pa-3", "property": "an insulator's quasiparticle gap, with spin–orbit coupling", "method": {"name": "G₀W₀ with spin–orbit coupling, starting from the crystal as relaxed in r²SCAN", "program": "dft", "run_in": "G₀W₀ from r²SCAN", "as_run": ["G₀W₀ from r²SCAN, by the DFT code, on the structure that r²SCAN relaxed in the DFT code, with the screening's full dependence on frequency and without phonons."], "in_general": "One step of many-body perturbation theory corrects the band edges, usually r²SCAN's. With elements beyond Ni, each then moves as spin–orbit coupling moves it in r²SCAN. Excitons and phonons are left out. On 23 heavy-atom crystals it missed measured gaps by 0.2 eV on average and 0.9 at worst, mostly too wide. Beyond those, CsF's was 0.8 too narrow. Those tests extrapolated the basis, where this calculation takes the DFT code's correction for it, and their errors needn't hold where compact d or f levels form a band edge. The DFT code calculates the quasiparticle levels, and r²SCAN's with and without the coupling. Our own scripts extrapolate the first in k-points, apply the DFT code's correction for the incomplete basis, interpolate them onto the crystal's denser bands, and add the coupling's effect.", "caveats": ["No parameter was fitted to measurement, but r²SCAN is G₀W₀'s usual start here because it came nearest to measured gaps in tests, which may have included this crystal."]}, "notes": ["G₀W₀ from r²SCAN, by the DFT code, on the structure that r²SCAN relaxed in the DFT code, with the screening's full dependence on frequency and without phonons."], "caution": "Some of these results are doubtful; see the notes after them.", "values": {"band_gap_by_G₀W₀_in_eV": 1.02, "least_direct_gap_by_G₀W₀_in_eV": 1.06, "excess_of_the_least_direct_gap_over_the_band_gap_by_G₀W₀_in_eV": 0.04}, "structure": {"cell": {"a": 5.403}, "sites": [["Fe", "4a", 0, 0, 0], ["S", "8c", 0.385, 0.385, 0.385]], "relaxed_in": "r²SCAN", "starting_structure": "a measured one from the Crystallography Open Database"}, "notes_on_the_results": {"notes": ["Band gap by G₀W₀: 1.02 eV, indirect, from X to Γ. The least direct gap is 1.06 eV, at Γ. Other k-points, in another valley or along a flat band, lie so near an edge in energy that whether the gap is direct is too close to tell. Taken at face value, the valence band is 0.01 eV lower at a point near k = (0.21, 0.21, 0.07) than at X. Here k is in the reciprocal axes of the conventional cell. No atom is heavy enough for spin–orbit coupling to matter, so it wasn't calculated.", "In r²SCAN, G₀W₀'s two edge states lie 0.92 eV apart. The quasiparticles' weights Z are 0.67 at the top and 0.78 at the bottom.", "Convergence: 54 k-points, with the screening and the empty bands cut off at 100 eV, give an unconverged 0.39 eV between the final edge states. Extrapolating the mesh, from 32 and 54 points, changes that by +0.01 eV. The DFT code's own correction for the incomplete basis, taken from two further runs on that finer mesh, one without it and one with it and with the program's own choice of bands and screening cutoff, changes those states' separation by +0.62 eV. An edge lies between the mesh's points, where the correction is interpolated. The numerical error is about ±0.25 eV, mostly from the basis. That error's share from the basis isn't measured for this crystal, but is taken as 40% of the correction, and at least 0.25 eV.", "The compact d levels of Fe converge very slowly with the basis in GW, so where they form a band edge, the gap rests on the DFT code's correction for that basis, and may be off by a few tenths of an eV. If the gap lies between d levels of Fe, it is among the least sure in GW, and two starts can differ by over 0.5 eV."], "on_the_method": {"caveats": ["The compact d levels of Fe converge very slowly with the basis in GW, so where they form a band edge, the gap rests on the DFT code's correction for that basis, and may be off by a few tenths of an eV.", "An edge lies between the mesh's points, where the correction is interpolated. The numerical error is about ±0.25 eV, mostly from the basis. That error's share from the basis isn't measured for this crystal, but is taken as 40% of the correction, and at least 0.25 eV."], "uncertainty_of_the_calculation": {"band gap": "0.25 eV"}}}, "run_times": {"this_calculation": ["G₀W₀@r²SCAN quasiparticle energies with their ground state, 2 runs (12 atoms, 414 bands, 100 eV screening cutoff): 2.5 min (32 k-points) and 4.2 min (54 k-points) on 4 vCPUs (Intel Xeon).", "G₀W₀@r²SCAN quasiparticle energies without the basis correction, with their ground state (12 atoms, 54 k-points, 414 bands, 100 eV screening cutoff): 29 s on 4 vCPUs (Intel Xeon).", "G₀W₀@r²SCAN quasiparticle energies with the basis correction, with their ground state (12 atoms, 54 k-points, 279 bands, 100 eV screening cutoff): 28 s on 4 vCPUs (Intel Xeon).", "r²SCAN single point with band energies (12 atoms, 128 k-points, bands at 8 k-points): 10 s on 4 vCPUs (Intel Xeon).", "Together these used 32 vCPU-minutes."]}}